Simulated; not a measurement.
{"material": "amorphous Si₅₅Ge₁₉Nb₁₅Ga₁₁ oxide", "family": "optical oxide films and glasses", "design": {"base": "Si", "second": "Ge", "second_percent": 19, "third": "Nb", "third_percent": 15, "fourth": "Ga", "fourth_percent": 11}, "nominal_atomic_percent": {"Ga": 3.64, "Ge": 6.29, "Nb": 4.97, "O": 66.89, "Si": 18.21}, "method": "One cell of this glass, which learned potentials quenched from the melt and DFT then relaxed. One cell's values scatter about the glass's. Springs kept the hot anions from pairing. So fast a quench leaves more disorder than a real glass has, and the composition may really crystallise or unmix. VASP then calculated the cells in r²SCAN+rVV10 at one k-point, without spin. A cell counts as relaxed if no force is over 0.15 eV/Å. A learned potential proposes how the ions follow a strain or a field, and directions in which it slides are pinned. That can leave one cell's modulus a fifth too high. The moduli are Voigt's averages, an upper bound. Neighbours are counted within 1.32 times the cation's usual distance to its three nearest anions, and their means are over the cations. The mean bond length averages each kind of bond's median. The formation energy is from the elements' crystals and molecules, whose runs had their own cutoff and k-meshes, with no correction. The electrons' responses are plain r²SCAN's. The spectrum is of independent electrons on a finer mesh, with the empty bands raised by HSE06's shift. Tauc's line is fitted where α is 30,000 to 200,000 per cm, and no gap is given where it ends well below the cells' lowest transitions. The index is at 633 nm, from ε∞ in a finite field, with that spectrum's dispersion.", "check_against_measurements": {"summary": "Against measurements on dense films and bulk glasses of oxides and oxynitrides, this method's mean error, and its root-mean-square error in a change, were: density 1% low and 5% (45 cases); Young's modulus 18% low and 21% (29 cases); index 1% high and 3% (34 cases); dielectric constant κ 3% low and 37% (76 cases); Tauc gap 13% low and 23% (31 cases, and 1 with no value). Over amorphous materials of all sorts, they were 1% high and 2% for 50 bond lengths, and 1% high and 13% for 53 coordination numbers. No formation energy or thermal conductivity was compared.", "properties": {"density": {"bar": "met", "least_change_taken_as_resolved": "12%"}, "Young's modulus": {"bar": "missed, with an error in a change of 21% (23% among films), against a bar of 11% and 64% for predicting no change", "least_change_taken_as_resolved": "26%"}, "refractive index": {"bar": "missed, with an error in a change of 4.1% among films, against a bar of 3.5% and 19% for predicting no change", "least_change_taken_as_resolved": "7%"}, "dielectric constant κ": {"bar": "missed, with an error in a change of 37% (45% among films), against a bar of 15% and 90% for predicting no change", "least_change_taken_as_resolved": "57%"}, "Tauc gap": {"bar": "missed, with an error in a change of 23%, against a bar of 9% and 39% for predicting no change", "least_change_taken_as_resolved": "26%"}, "mean bond length": {"bar": "missed, with an error in a change of 2.7% among films, against a bar of 2% and 22% for predicting no change", "least_change_taken_as_resolved": "4%"}, "mean coordination number": {"bar": "missed, with an error in a change of 13% (15% among films), against a bar of 10% and 69% for predicting no change", "least_change_taken_as_resolved": "17%"}}}, "atoms_in_the_cell": {"Ga": 4, "Ge": 7, "Nb": 4, "O": 66, "Si": 18}, "density_g_per_cm3": 3.016, "youngs_modulus_gpa": 54.029, "mean_coordination": 4.182, "mean_bond_length_angstrom": 1.719, "formation_energy_ev_per_atom": -2.559, "static_dielectric_constant": 5.642, "refractive_index": 1.61, "tauc_gap_ev": 5.367, "bulk_modulus_gpa": 32.013, "shear_modulus_gpa": 22.166, "electronic_dielectric_constant": 2.537, "hse06_gap_between_levels_at_gamma_ev": 4.507, "failures": [], "structure_from_the_learned_potential": {"cubic_cell_side_angstrom": 11.486, "positions_angstrom": {"Ga": [[4.81, 6.879, 3.843], [0.529, 4.962, 5.03], [0.873, 2.181, 3.737], [6.617, 6.788, 5.988]], "Ge": [[2.017, 3.128, 9.143], [4.499, 0.005, 0.517], [10.991, 11.305, 7.688], [11.404, 9.191, 5.322], [7.556, 3.692, 1.511], [4.191, 2.874, 11.057], [1.062, 6.474, 2.371]], "Nb": [[3.349, 4.146, 1.941], [7.395, 7.158, 2.099], [2.103, 7.881, 11.355], [1.459, 11.277, 10.32]], "O": [[0.88, 6.482, 4.044], [8.193, 8.845, 2.541], [9.519, 1.209, 0.972], [7.233, 10.097, 8.522], [6.193, 8.339, 6.781], [7.662, 10.347, 5.903], [11.349, 8.039, 6.632], [11.34, 3.553, 4.27], [1.344, 9.342, 4.349], [8.524, 3.874, 5.123], [10.335, 5.616, 10.893], [9.272, 4.017, 1.272], [3.495, 7.837, 4.566], [6.762, 7.782, 0.365], [3.477, 1.213, 7.083], [11.007, 10.735, 6.057], [4.573, 0.756, 2.096], [7.372, 2.539, 0.191], [2.389, 3.172, 3.076], [7.555, 1.376, 5.113], [4.431, 4.964, 3.545], [8.038, 0.209, 10.525], [1.428, 6.372, 10.534], [0.011, 5.298, 1.665], [5.965, 3.424, 5.158], [11.141, 6.337, 8.599], [1.706, 3.041, 7.46], [3.699, 3.583, 9.514], [5.023, 3.778, 0.851], [1.005, 10.937, 8.507], [10.194, 8.8, 4.139], [1.891, 1.544, 9.899], [8.174, 1.139, 8.099], [5.221, 7.753, 2.195], [8.904, 11.104, 3.749], [1.42, 9.18, 10.355], [0.077, 0.048, 11.47], [9.195, 6.639, 1.602], [7.805, 5.791, 6.863], [5.01, 5.845, 5.776], [9.152, 3.667, 7.684], [3.186, 10.18, 5.944], [9.769, 10.629, 8.752], [1.684, 1.547, 5.231], [7.307, 2.784, 2.967], [9.468, 2.355, 9.991], [3.721, 10.139, 3.361], [6.317, 10.918, 3.663], [5.389, 10.924, 7.007], [1.252, 5.692, 6.546], [6.941, 5.308, 1.779], [5.472, 10.053, 0.612], [10.39, 10.3, 1.874], [0.267, 1.046, 2.48], [2.935, 10.912, 0.0], [3.999, 7.992, 11.334], [2.628, 5.882, 1.694], [4.452, 0.716, 4.804], [6.707, 6.956, 4.054], [1.143, 8.007, 1.485], [4.854, 1.266, 10.843], [3.432, 3.585, 5.656], [2.667, 3.094, 0.473], [0.677, 4.061, 9.727], [10.294, 5.57, 6.158], [10.734, 1.556, 7.742]], "Si": [[8.901, 4.71, 6.461], [10.033, 5.394, 0.989], [9.434, 9.74, 3.056], [7.368, 2.883, 4.576], [2.946, 9.332, 4.571], [2.58, 2.335, 6.289], [7.577, 11.329, 4.622], [8.266, 11.234, 8.979], [6.601, 9.85, 7.04], [4.107, 11.478, 6.238], [8.615, 1.6, 11.173], [0.124, 5.557, 9.921], [9.376, 2.226, 8.358], [5.313, 8.439, 0.714], [4.701, 4.401, 5.115], [11.426, 6.475, 7.026], [4.777, 11.37, 3.459], [10.795, 0.329, 1.439]]}}, "structure_relaxed_by_dft": {"cubic_cell_side_angstrom": 11.442, "positions_angstrom": {"Ga": [[4.804, 6.86, 3.845], [0.514, 4.901, 5.045], [0.803, 2.13, 3.784], [6.59, 6.786, 5.996]], "Ge": [[2.044, 3.154, 9.162], [4.506, 11.431, 0.493], [11.017, 11.277, 7.629], [11.373, 9.166, 5.265], [7.212, 3.674, 1.407], [4.331, 2.826, 11.018], [0.988, 6.307, 2.32]], "Nb": [[3.368, 4.074, 2.016], [7.356, 7.152, 2.104], [2.028, 7.867, 11.313], [1.47, 11.256, 10.269]], "O": [[0.919, 6.368, 4.006], [8.146, 8.862, 2.504], [9.474, 1.247, 0.993], [7.262, 10.034, 8.478], [6.141, 8.355, 6.733], [7.696, 10.32, 5.859], [11.31, 8.029, 6.592], [11.206, 3.454, 4.41], [1.368, 9.335, 4.312], [8.445, 3.94, 5.022], [10.241, 5.586, 10.866], [8.979, 4.003, 1.17], [3.482, 7.807, 4.572], [6.706, 7.719, 0.353], [3.509, 1.241, 7.08], [10.994, 10.723, 5.989], [4.579, 0.78, 2.062], [7.257, 2.435, 0.124], [2.249, 3.249, 3.106], [7.595, 1.41, 5.064], [4.454, 4.911, 3.553], [8.101, 0.164, 10.483], [1.374, 6.362, 10.473], [11.335, 5.123, 1.688], [5.927, 3.384, 5.229], [11.035, 6.295, 8.558], [1.719, 3.052, 7.481], [3.725, 3.637, 9.562], [5.19, 3.73, 0.87], [1.097, 10.931, 8.429], [10.18, 8.758, 4.07], [1.958, 1.569, 9.904], [8.2, 1.101, 8.049], [5.173, 7.75, 2.211], [8.943, 11.088, 3.707], [1.306, 9.181, 10.357], [0.064, 0.133, 11.377], [9.147, 6.611, 1.638], [7.767, 5.771, 6.868], [4.983, 5.831, 5.793], [9.133, 3.637, 7.586], [3.224, 10.169, 5.922], [9.814, 10.555, 8.687], [1.69, 1.515, 5.252], [7.09, 2.808, 2.929], [9.416, 2.382, 9.943], [3.754, 10.113, 3.345], [6.339, 10.916, 3.639], [5.44, 10.95, 6.962], [1.241, 5.666, 6.554], [6.835, 5.354, 1.839], [5.473, 9.998, 0.611], [10.371, 10.255, 1.798], [0.281, 1.024, 2.469], [2.928, 10.858, 11.441], [3.927, 7.967, 11.314], [2.572, 5.733, 1.636], [4.454, 0.763, 4.765], [6.694, 6.965, 4.076], [1.071, 7.877, 1.49], [4.901, 1.195, 10.722], [3.383, 3.593, 5.64], [2.868, 2.911, 0.59], [0.662, 4.039, 9.739], [10.236, 5.586, 6.094], [10.752, 1.57, 7.731]], "Si": [[8.856, 4.707, 6.394], [9.872, 5.309, 0.988], [9.42, 9.711, 2.992], [7.303, 2.901, 4.522], [2.965, 9.314, 4.554], [2.568, 2.334, 6.303], [7.616, 11.315, 4.583], [8.312, 11.156, 8.938], [6.623, 9.845, 6.995], [4.137, 0.037, 6.209], [8.582, 1.596, 11.128], [0.068, 5.531, 9.891], [9.369, 2.223, 8.312], [5.268, 8.387, 0.711], [4.685, 4.383, 5.146], [11.364, 6.464, 6.996], [4.799, 11.356, 3.432], [10.752, 0.347, 1.406]]}}, "run_times": ["melt and quench on the learned potential PET-MAD-S 1.6 (with VASP's single points, to correct its pressure), 6 runs (96 to 103 atoms): 5,568 to 6,860 s each on 4 vCPUs (AMD EPYC).", "r²SCAN+rVV10 relaxation in VASP, 6 runs (96 to 103 atoms): 470 to 1,512 s each on 16 vCPUs (AMD EPYC, Intel Xeon).", "r²SCAN response to a field in VASP, 4 runs (97 to 103 atoms): 1,507 to 3,662 s each on 16 vCPUs (AMD EPYC, Intel Xeon).", "r²SCAN response to a field in VASP (again, by damped steps, as the Born charges had missed their sum rule), 3 runs (97 to 99 atoms): 2,637 to 4,235 s each on 16 vCPUs (AMD EPYC).", "r²SCAN+rVV10 force constants in VASP, 4 runs (97 to 103 atoms): 986 to 1,638 s each on 16 vCPUs (AMD EPYC).", "r²SCAN+rVV10 elastic constants in VASP, 6 runs (96 to 103 atoms): 1,641 to 2,510 s each on 16 vCPUs (AMD EPYC, Intel Xeon).", "HSE06 levels in VASP, 4 runs (97 to 103 atoms): 176 to 375 s each on 16 vCPUs (AMD EPYC, Intel Xeon).", "r²SCAN optical spectrum in VASP, 4 runs (97 to 103 atoms): 704 to 1,586 s each on 16 vCPUs (AMD EPYC, Intel Xeon)."]}